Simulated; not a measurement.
{"formula": "Na2Zn2S3", "space_group": "C2/c", "property": "electric field gradients and quadrupole couplings", "method": {"name": "r²SCAN", "program": "dft", "known_error": "In our tests on 74 crystals, 83 quadrupole couplings of various elements lay typically 10% from the measured ones, and within 25% four times in five, though small ones can be far off."}, "notes": ["The gradients are for atoms at rest. Vzz is the tensor's principal value of largest size. A coupling is the size of eQVzz/h, for the isotope's tabulated quadrupole moment Q (Stone, IAEA, INDC(NDS)-0833, 2021). A site's number counts its element's sites in the structure's order.", "The remaining notes are on the crystal's structure and ground state.", "The gap in r²SCAN is typically 20 to 30% too narrow, by our tests."], "caution": "Some of these results are doubtful; see the notes after them.", "structure": {"cell": {"a": 14.629, "b": 13.044, "c": 6.667, "beta": 116.55}, "sites": [["Na", "4e", 0, 0.0702, 0.25], ["Na", "4e", 0, 0.7821, 0.25], ["Na", "8f", 0.1026, 0.4142, 0.6302], ["Zn", "8f", 0.1836, 0.2331, 0.2599], ["Zn", "8f", 0.2142, 0.0764, 0.7986], ["S", "8f", 0.1137, 0.3814, 0.0588], ["S", "8f", 0.138, 0.2161, 0.5556], ["S", "8f", 0.1525, 0.0743, 0.0728]], "relaxed_in": "r²SCAN", "starting_structure": "a calculated one from the Alexandria database"}, "values": {"sites": {"Na1": {"Vzz_1e21_V_per_m2": -0.33, "asymmetry": 0.6, "Vzz_axis": "at 44° to its shortest bond (to S)", "isotope": "23Na", "quadrupole_coupling_size_MHz": 0.838, "highest_NQR_line_MHz": 0.443}, "Na2": {"Vzz_1e21_V_per_m2": -0.28, "asymmetry": 0.34, "Vzz_axis": "towards a neighbouring S", "isotope": "23Na", "quadrupole_coupling_size_MHz": 0.708, "highest_NQR_line_MHz": 0.36}, "Na3": {"Vzz_1e21_V_per_m2": -0.99, "asymmetry": 0.18, "Vzz_axis": "along b (towards a neighbouring S)", "isotope": "23Na", "quadrupole_coupling_size_MHz": 2.49, "highest_NQR_line_MHz": 1.25}, "Zn1": {"Vzz_1e21_V_per_m2": -2.8, "asymmetry": 0.67, "isotope": "67Zn", "quadrupole_coupling_size_MHz": 8.25, "highest_NQR_line_MHz": 2.31}, "Zn2": {"Vzz_1e21_V_per_m2": -2.31, "asymmetry": 0.67, "isotope": "67Zn", "quadrupole_coupling_size_MHz": 6.82, "highest_NQR_line_MHz": 1.91}, "S1": {"Vzz_1e21_V_per_m2": -6.79, "asymmetry": 0.35, "isotope": "33S", "quadrupole_coupling_size_MHz": 11.4, "highest_NQR_line_MHz": 5.81}, "S2": {"Vzz_1e21_V_per_m2": -4.06, "asymmetry": 0.96, "isotope": "33S", "quadrupole_coupling_size_MHz": 6.82, "highest_NQR_line_MHz": 3.9}, "S3": {"Vzz_1e21_V_per_m2": -5.12, "asymmetry": 0.29, "isotope": "33S", "quadrupole_coupling_size_MHz": 8.59, "highest_NQR_line_MHz": 4.35}}}, "ground_state": {"method": "r²SCAN", "program": "dft", "energy_above_hull_meV_per_atom": 2, "magnetic_order": "none"}, "notes_on_the_results": {"notes": ["Where the asymmetry is near 1, Vzz's sign and axis say little.", "The remaining notes are on the crystal's structure and ground state.", "Learned potentials relaxed some other structures of this formula and put them higher, and DFT didn't calculate them, so one may still be lower."]}, "run_times": {"this_property": ["r²SCAN single point with electric field gradients (28 atoms, 80 k-points): 28 s on 16 vCPUs (Intel Xeon)."]}}